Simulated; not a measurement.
{"formula": "YbCd4O(BO3)3", "space_group": "Cm", "property": "band gap and magnetic moments under pressure", "method": {"name": "r²SCAN, from cells of slightly less and more volume with the shape and atoms relaxed, at 0 K", "program": "dft", "known_error": "In our tests of r²SCAN on nine mostly stiff crystals without moments, the gap's dE/d ln V was on average 1.0 eV from the measured one and its dE/dP 7 meV per GPa, though a soft crystal's error per GPa can be many times that, and those tests say nothing of a magnet's slopes."}, "notes": ["The slopes leave out spin–orbit coupling, which can change them.", "The remaining notes are on the crystal's structure and ground state.", "r²SCAN binds trivalent Yb too weakly, by about 0.6 eV for each Yb atom beyond its usual error, and divalent YbCl₂ by 0.4, in our tests against measurement. It also puts Yb's filled 4f levels too high, which narrows the gap of a compound of divalent Yb or closes it.", "Beside the open 4f shell of trivalent Ce, Eu or Yb, the gap in r²SCAN usually opens at the 4f levels, and was 4 to 8 times too narrow in our tests on five oxides.", "r²SCAN can choose the wrong magnetic order, or give one to a crystal that really has none."], "caution": "Some of these results are doubtful; see the notes after them.", "structure": {"cell": {"a": 7.906, "b": 15.739, "c": 3.457, "beta": 99.87}, "sites": [["Yb", "2a", 0.0018, 0, -0.0031], ["Cd", "4b", 0.14, 0.3886, 0.3328], ["Cd", "4b", 0.2597, 0.1842, 0.6303], ["B", "2a", 0.3664, 0, 0.7036], ["B", "4b", 0.4497, 0.3046, 0.083], ["O", "2a", 0.1915, 0, 0.5821], ["O", "2a", 0.8273, 0, 0.4238], ["O", "4b", 0.0851, 0.14, 0.0646], ["O", "4b", 0.2875, 0.3236, 0.8879], ["O", "4b", 0.4531, 0.0761, 0.7637], ["O", "4b", 0.4759, 0.2328, 0.3088]], "relaxed_in": "r²SCAN", "starting_structure": "a measured one from the Crystallography Open Database"}, "values": {"gap_slope_with_pressure_meV_per_GPa": null, "gap_slope_with_log_volume_eV": null, "least_direct_gap_slope_with_log_volume_eV": null, "log_moment_slope_with_log_volume": 0.02, "hydrostatic_bulk_modulus_GPa": 128}, "ground_state": {"method": "r²SCAN", "program": "dft", "energy_above_hull_meV_per_atom": 5, "band_gap_eV": 0.84, "band_gap_with_spin_orbit_eV": 0.74, "magnetic_order": "ferromagnetic", "kind_of_order_is_decided_in_this_method": false}, "notes_on_the_results": {"notes": ["With 2% less and more volume (steps of 0.02 in ln V), and the shape and atoms relaxed, in the same magnetic order, the pressure changes by +2.69 and −2.44 GPa, which is a bulk modulus of 128 GPa. Each 1% of volume changes a by 0.29%, b by 0.37% and c by 0.37%, and the angles too.", "The r²SCAN gap changes by +15 meV when squeezed and by −66 meV when stretched. Those make no single slope. The squeezed side alone gives a dE/d ln V of −0.76 eV and the stretched side −3.31, and neither counts as a result.", "The least direct gap changes by +21 meV when squeezed and by −51 meV when stretched. Those make no single slope. The squeezed side alone gives a dE/d ln V of −1.04 eV and the stretched side −2.56, and neither counts as a result.", "The integral of the spin density's size, which is 0.06 μB per atom, changes by −0.05% when squeezed and by +0.05% when stretched, so d ln m/d ln V is 0.02. The net moment doesn't change.", "Its elastic constants didn't settle whether the structure is mechanically stable, and these results are for it with its symmetry kept.", "The remaining notes are on the crystal's structure and ground state.", "The magnetic order is undecided, since the lowest states are too close to rank with confidence."]}, "run_times": {"this_property": ["r²SCAN relaxation in a fixed cell, 7 runs (18 atoms, 192 k-points, spin-polarised): from 3.4 min (4 steps) to 8.2 min (9 steps) on 16 vCPUs (AMD EPYC), summing to 39 min.", "r²SCAN single point with band energies, 3 runs (18 atoms, 192 k-points, spin-polarised): from 31 s (bands at 53 k-points) to 38 s (bands at 52 k-points) on 16 vCPUs (AMD EPYC), summing to 1.7 min.", "Together these used 11 vCPU-hours."]}}